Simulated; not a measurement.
{"formula": "RbInIBr", "space_group": "P4/mmm", "property": "orbital make-up of the electronic states", "method": {"name": "r²SCAN+rVV10, with Löwdin's projections of the states", "program": "our DFT code", "known_error": "In our tests on 61 crystals, our DFT code and VASP agreed within 0.05 eV on a centre and 1 point on a share nine times in ten, but another choice of orbitals often changes a share by 10 to 60% of itself, and typically moves a centre by 0.1 eV, or by 0.3 for an early metal's d and 0.7 for a metal's p."}, "notes": ["Our DFT code projects the states on free atoms' orbitals, made orthogonal by Löwdin's method, and our own script averages over energy, so counts and shares are approximate.", "A shell's centre is the mean energy of the middle 80% of its filled states, over all its element's atoms, and its marks are the means around their 10% and 90% points. Its count includes its share of the bonds, so a formally empty shell has one too.", "Energies are from the valence-band top, and states are counted down to −17 eV. A shell may have gaps between its marks, so its centre is a mean and needn't be a level. Weight in a distant band can pull a mark far out, and the centre too.", "The shares of the highest filled and the lowest empty state are means over any states that are degenerate with them. Those within 0.3 eV can differ, since a flatter band nearby can outweigh that state.", "The rest of the states lies in shells that aren't named, such as most elements' outer s, or in no orbital, as between the atoms. Most metals' empty p shells aren't projected on, so their neighbours' counts and shares take in part of that weight.", "These states are calculated without spin–orbit coupling, which would split Br 4p, I 5p, In 5p and Rb 4p.", "The remaining notes are on the crystal's structure and ground state.", "The gap of a halide in r²SCAN+rVV10 is typically 25 to 35% too narrow, by our tests."], "values": {"filled_shells": {"Rb 4p": {"electrons_per_atom": 6.0, "centre_eV": -10.72, "lower_mark_eV": -10.8, "upper_mark_eV": -10.6}, "In 5s": {"electrons_per_atom": 1.9, "centre_eV": -3.18, "lower_mark_eV": -4.7, "upper_mark_eV": -0.7}, "In 5p": {"electrons_per_atom": 0.9, "centre_eV": null, "lower_mark_eV": null, "upper_mark_eV": -1.5}, "I 5p": {"electrons_per_atom": 5.5, "centre_eV": -2.27, "lower_mark_eV": -3.3, "upper_mark_eV": -1.5}, "Br 4p": {"electrons_per_atom": 5.5, "centre_eV": -2.41, "lower_mark_eV": -3.4, "upper_mark_eV": -1.6}}, "shares_within_0.3_eV_of_the_valence_band_top_percent": {"In 5s": 43, "I 5p": 31, "Br 4p": 22, "In 5p": 4, "the rest": 1}, "shares_within_0.3_eV_of_the_conduction_band_bottom_percent": {"In 5p": 87, "Br 4p": 2, "I 5p": 1, "the rest": 10}, "shares_of_the_highest_filled_state_percent": {"In 5s": 44, "I 5p": 30, "Br 4p": 25, "the rest": 1}, "shares_of_the_lowest_empty_state_percent": {"In 5p": 89, "the rest": 11}}, "structure": {"cell": {"a": 4.935, "c": 6.836}, "sites": [["Rb", "1a", 0, 0, 0], ["In", "1d", 0.5, 0.5, 0.5], ["I", "1c", 0.5, 0.5, 0], ["Br", "1b", 0, 0, 0.5]], "relaxed_in": "r²SCAN+rVV10", "starting_structure": "a calculated one from the Alexandria database"}, "ground_state": {"method": "r²SCAN+rVV10", "program": "our DFT code", "energy_above_hull_meV_per_atom": 87, "magnetic_order": "none"}, "notes_on_the_results": {"notes": ["Part of In 5p lies far down, among the s bands, which pull its lower mark down to −13.4 eV, and can pull its centre too, which comes out at −3.69 eV, so neither is given as a value.", "The highest energy at which Rb 4p holds most of the states is −10.49 eV, and the next band begins 5.55 eV above that."]}, "run_times": {"this_property": ["Our DFT code, r²SCAN+rVV10 single point with density of states (4 atoms, 100 k-points, 968-point k-mesh for the density of states): 27 s on 4 vCPUs (Intel Xeon)."]}}